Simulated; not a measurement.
{"formula": "Ni(VO)2(PO4)2·4H2O", "space_group": "I4/m", "property": "electronic permittivity and Born charges", "method": {"name": "HSE06 perturbation theory, with the ions held, on the structure from r²SCAN+U (U = 2.4 eV on Ni and 1 eV on V), in its magnetic order", "program": "dft", "known_error": "In our tests of HSE06 on 15 magnetic insulators, beside four in which it gave no value or didn't finish, the electronic permittivity was typically 6% from the measured one, and no crystal's mean error was much over 10%, except in two compounds of Eu, whose values were 20 and 51% too high, but no tested crystal was molecular or hydrogen-bonded."}, "notes": ["The indices and the reflectance, at normal incidence, hold well below the gap and above the vibrations, and the polarisability is by Clausius and Mossotti's relation. A single permittivity is a mean over directions, and the single index and the reflectance follow from the mean electronic permittivity. The principal indices are listed lowest first, and the birefringence is their spread.", "Tensors have x along a and y in the plane of a and b, and a Born tensor is that of the atom at its site's listed position, with a row for each direction of the field. An element's sites are numbered in the structure's order.", "The structure's stability wasn't tested in HSE06.", "The remaining notes are on the crystal's structure and ground state.", "In our tests on oxides, the gap in r²SCAN with a U missed measured ones by 0.5 eV on average, and was about as often too wide as too narrow.", "r²SCAN+U can choose the wrong magnetic order, or give one to a crystal that really has none."], "caution": "The crystal's structure or ground state is in some doubt; see the notes after the results.", "structure": {"cell": {"a": 6.242, "c": 13.286}, "sites": [["Ni", "2a", 0, 0, 0], ["V", "4e", 0, 0, 0.2758], ["H", "16i", 0.1505, 0.3177, 0.4405], ["P", "4d", 0, 0.5, 0.25], ["O", "4e", 0, 0, 0.1551], ["O", "8h", 0.2005, 0.7407, 0], ["O", "16i", 0.0257, 0.3026, 0.3184]], "relaxed_in": "r²SCAN+U (U = 2.4 eV on Ni and 1 eV on V)", "starting_structure": "a calculated one from the Materials Project"}, "values": {"electronic_permittivity": 2.82, "refractive_index": 1.68, "principal_refractive_indices": [1.676, 1.68, 1.68], "birefringence": 0.004, "reflectance_below_the_gap": 0.064, "electronic_polarisability_Å3_per_formula_unit": 23.3, "electronic_permittivity_tensor": [[2.82, 0, 0], [0, 2.82, 0], [0, 0, 2.81]], "born_charges_e": [{"site": "Ni", "mean": 2.09, "tensor": [[2.0, 0.02, 0], [-0.02, 2.0, 0], [0, 0, 2.27]]}, {"site": "V", "mean": 3.42, "tensor": [[3.9, -0.05, 0], [0.05, 3.9, 0], [0, 0, 2.46]]}, {"site": "H", "mean": 0.61, "tensor": [[0.45, -0.01, 0.33], [0.02, 0.34, 0.08], [0.31, 0.01, 1.06]]}, {"site": "P", "mean": 3.64, "tensor": [[4.45, 0.17, 0], [-0.17, 4.45, 0], [0, 0, 2.03]]}, {"site": "O1", "mean": -1.2, "tensor": [[-0.71, -0.01, 0], [0.01, -0.71, 0], [0, 0, -2.2]]}, {"site": "O2", "mean": -1.07, "tensor": [[-0.82, 0.23, 0], [0.19, -1.0, 0], [0, 0, -1.4]]}, {"site": "O3", "mean": -1.81, "tensor": [[-1.14, -0.02, -0.21], [0.04, -3.07, 0.34], [-0.16, 0.02, -1.21]]}]}, "ground_state": {"method": "r²SCAN+U", "program": "dft", "energy_above_hull_meV_per_atom": 0, "magnetic_order": "ferromagnetic", "kind_of_order_is_decided_in_this_method": false}, "notes_on_the_results": {"notes": ["The remaining notes are on the crystal's structure and ground state.", "The magnetic order is undecided, since the lowest states are too close to rank with confidence.", "The gap depends on the order: in r²SCAN+U and on the same k-points, another state, with opposed spins and no net moment, has a gap that is 0.20 eV wider."]}, "run_times": {"this_property": ["HSE06 single point (27 atoms, 16 k-points, spin-polarised): 86 s on 16 vCPUs (AMD EPYC).", "HSE06 DFPT permittivity and Born charges with their ground state (27 atoms, 16 k-points, further k-points of its own for the field's response, spin-polarised): 2.6 min on 32 vCPUs (AMD EPYC).", "Together these used 1.8 vCPU-hours."]}}